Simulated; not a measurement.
{"formula": "Ba4Te3Se", "space_group": "Cmmm", "property": "Seebeck coefficient against doping and temperature", "of": {"carriers": "holes"}, "method": {"name": "Boltzmann equation at a constant relaxation time, on r²SCAN's bands with spin–orbit coupling and without rVV10", "program": "The DFT code and BoltzTraP2 26.3.1", "known_error": "In our only tests with gaps over 1 eV in r²SCAN, on three oxides and TiCoSb, whose gaps reach 2.2 eV, it fell short of all 14 measured coefficients, typically by a third."}, "notes": ["BoltzTraP2 interpolated the bands from 225 k-points that symmetry leaves distinct, and misses further points near the edges by about 1 meV.", "Each mass is that of one parabolic band with as many holes and the same conductivity or Seebeck coefficient.", "The values without an axis are for grains of all orientations side by side.", "While one sign of carrier conducts, the coefficient depends on how the relaxation time changes with energy, and not on its length. The second set of values has scattering in proportion to the density of states, which in doped crystals missed measurements by more, nearly always falling short, and sometimes had the wrong sign.", "Doping only moves the Fermi level in the static crystal's bands, which is crude at 10²¹ per cm³. Phonon drag and polarons are left out, and whether the crystal can be so doped or so heated isn't calculated.", "The remaining notes are on the crystal's structure and ground state.", "The gap in r²SCAN+rVV10 is typically 20 to 30% too narrow, by our tests.", "With spin–orbit coupling a gap in r²SCAN+rVV10 is usually too narrow, so it needn't be nearer the real one than the gap without."], "caution": "Some of these results are doubtful; see the notes after them.", "structure": {"cell": {"a": 9.788, "b": 13.833, "c": 4.888}, "sites": [["Ba", "4g", 0.2403, 0, 0], ["Ba", "4j", 0, 0.2448, 0.5], ["Te", "2c", 0.5, 0, 0.5], ["Te", "4e", 0.25, 0.25, 0], ["Se", "2d", 0, 0, 0.5]], "relaxed_in": "r²SCAN+rVV10", "starting_structure": "a calculated one from the Alexandria database"}, "values": {"net_doping_per_cm3": [1e+18, 1e+19, 1e+20, 1e+21], "seebeck_coefficient_microvolt_per_K": {"300 K": [486, 294, 129, 46], "600 K": [597, 400, 214, 88], "900 K": [665, 467, 276, 119]}, "seebeck_coefficient_with_scattering_by_density_of_states_microvolt_per_K": {"300 K": [390, 208, 76, -6], "600 K": [510, 315, 138, 10], "900 K": [575, 378, 189, 35]}, "seebeck_coefficient_by_axis_microvolt_per_K": {"a": {"300 K": [493, 299, 129, 43], "600 K": [596, 399, 212, 81], "900 K": [660, 463, 271, 112]}, "b": {"300 K": [491, 298, 130, 44], "600 K": [598, 401, 215, 85], "900 K": [664, 466, 274, 115]}, "c": {"300 K": [476, 286, 128, 50], "600 K": [596, 400, 216, 97], "900 K": [670, 473, 282, 130]}}, "conductivity_over_relaxation_time_1e18_per_ohm_m_s": {"300 K": [0.043, 0.43, 4.1, 29], "600 K": [0.038, 0.38, 3.7, 27], "900 K": [0.032, 0.32, 3.1, 24]}, "conductivity_over_relaxation_time_by_axis_1e18_per_ohm_m_s": {"a": {"300 K": [0.041, 0.41, 4.0, 28], "600 K": [0.037, 0.37, 3.6, 26], "900 K": [0.031, 0.31, 3.0, 22]}, "b": {"300 K": [0.041, 0.41, 4.0, 29], "600 K": [0.037, 0.37, 3.6, 26], "900 K": [0.031, 0.31, 3.0, 23]}, "c": {"300 K": [0.047, 0.46, 4.2, 31], "600 K": [0.04, 0.4, 3.8, 30], "900 K": [0.034, 0.34, 3.3, 27]}}, "undoped_seebeck_coefficient_microvolt_per_K": {"900 K": -391}, "undoped_seebeck_coefficient_with_scattering_by_density_of_states_microvolt_per_K": {"900 K": -499}, "undoped_seebeck_coefficient_by_axis_microvolt_per_K": {"a": {"900 K": -409}, "b": {"900 K": -392}, "c": {"900 K": -373}}, "undoped_conductivity_over_relaxation_time_1e18_per_ohm_m_s": {"900 K": 0.00018}, "undoped_conductivity_over_relaxation_time_by_axis_1e18_per_ohm_m_s": {"a": {"900 K": 0.00018}, "b": {"900 K": 0.00017}, "c": {"900 K": 0.00019}}, "undoped_carriers_of_each_sign_per_cm3": {"900 K": 1800000000000000.0}, "fermi_level_below_the_valence_band_top_eV": {"300 K": [-0.07, -0.01, 0.08, 0.28], "600 K": [-0.21, -0.09, 0.04, 0.26], "900 K": [-0.39, -0.21, -0.02, 0.22]}, "conductivity_mass_in_electron_masses": {"300 K": [0.65, 0.66, 0.69, 0.96], "600 K": [0.74, 0.74, 0.77, 1.0], "900 K": [0.87, 0.87, 0.91, 1.2]}, "seebeck_mass_in_electron_masses": {"300 K": [0.94, 0.97, 1.1, 1.5], "600 K": [1.1, 1.1, 1.2, 1.5], "900 K": [1.3, 1.3, 1.3, 1.5]}, "highest_power_factor_over_relaxation_time_1e10_W_per_m_K2_s": {"300 K": 6.8, "600 K": 21, "900 K": 35}, "doping_at_that_power_factor_per_cm3": {"300 K": 1e+20, "600 K": 8e+20, "900 K": 7e+20}, "seebeck_coefficient_at_that_power_factor_microvolt_per_K": {"300 K": 124, "600 K": 98, "900 K": 144}, "with_a_coefficient_of_at_least_100_microvolt_per_K": {"highest_power_factor_over_relaxation_time_1e10_W_per_m_K2_s": {"600 K": 21}, "doping_at_that_power_factor_per_cm3": {"600 K": 7e+20}, "seebeck_coefficient_at_that_power_factor_microvolt_per_K": {"600 K": 101}}, "gap_of_these_bands_eV": 1.74}, "ground_state": {"method": "r²SCAN+rVV10", "program": "dft", "energy_above_hull_meV_per_atom": 15, "magnetic_order": "none"}, "notes_on_the_results": {"notes": ["The bands have a gap of 1.74 eV, against a gap of 1.97 eV without spin–orbit coupling.", "Within 0.3 eV of their top, the valence bands have maxima at Γ (one valley) and at Γ (one valley, 0.03 eV lower).", "The undoped values hang on the gap, and the coefficient above all on the assumption that electrons and holes have the same relaxation time. At 900 K they hold only for a perfect crystal, since a real one's defects can outnumber so few carriers. At 900 K the coefficient can be tens of μV/K off, since the sums count no state over 18 kT from the Fermi level. At 300 and 600 K the gap is too wide for the sums to give them.", "The highest power factor is sought among the dopings of 10¹⁷ to 10²¹ per cm³ that give the coefficient the carriers' own sign, and leave the Fermi level within 0.5 eV of the gap. At 600 K its coefficient is under 100 μV/K in size, so the carriers' own conduction of heat would leave a poor thermoelectric."]}, "run_times": {"this_property": ["r²SCAN single point, 2 runs (8 atoms): 8 s (32 k-points) and 12 s (120 k-points) on 4 vCPUs (AMD EPYC).", "r²SCAN single point with band energies, 2 runs (8 atoms, 32 k-points): 11 s (bands at 18 k-points) and 16 s (bands at 45 k-points) on 4 vCPUs (AMD EPYC).", "r²SCAN+SOC single point with band energies, 3 runs (8 atoms, 32 k-points): from 16 s (bands at 27 k-points) to 42 s (bands at 128 k-points) on 16 vCPUs (AMD EPYC), summing to 96 s.", "BoltzTraP2, band interpolation and Boltzmann transport (8 atoms, 9 bands, 225 irreducible k-points): 3 s on 4 vCPUs (Intel Xeon).", "BoltzTraP2, band interpolation and search for valleys (8 atoms, 9 bands, 225 irreducible k-points): 2 s on 4 vCPUs (Intel Xeon).", "Together these used 29 vCPU-minutes."]}}